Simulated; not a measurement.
{"formula": "K3PmEr2Te6", "space_group": "C2/m", "property": "relaxed structure and formation energy", "method": {"name": "r²SCAN+rVV10", "program": "our DFT code"}, "notes": ["A learned potential took the relaxation's first steps, and DFT finished it. No distortion of lower symmetry was looked for, except any that an order of spins or orbitals brings, so the crystal may be unstable against one.", "The values with spin–orbit coupling rest on a further run, with no atom moved. All the others leave it out. In our tests on six compounds, our DFT code and VASP differed by 0.01 eV per atom on average in the coupling's effect on the formation energy.", "The hull is built from a list of measured and predicted phases of these elements, in the same method. Most of those were relaxed by a learned potential and then loosely by DFT, which in a few left the potential's cell as it was.", "The density takes Pm's mass number as 145.", "A label such as K1 counts that element's sites, in the structure's order.", "The formation energy is relative to bcc K, double hcp Pm, hcp Er (taken without spin, though weak 5d moments would lower that metal by about 20 meV per atom in r²SCAN with 4f frozen) and trigonal Te.", "Our list of phases has no other structure of this formula, so none was compared.", "Pm and Er are calculated as trivalent, with their 4f electrons held in the core, so those moments and levels are left out. Their PAW files are pslibrary's, regenerated with an added f projector that was set by agreement with VASP.", "Holding 4f in the core leaves false steps in formation energy from one lanthanide to the next. The energy above the hull mostly cancels these steps. A frozen 4f shell overstates the lanthanides' contraction. In our r²SCAN tests against measured cells, insulators' volumes were typically 2% too large with Pr or Nd and 1 to 2% too small with Dy to Tm, against 0.5% too large with Y, La or Lu.", "Promethium has no stable isotope, so this crystal is radioactive.", "The gap in r²SCAN+rVV10 is typically 20 to 30% too narrow, by our tests.", "With spin–orbit coupling a gap in r²SCAN+rVV10 is usually too narrow, so it needn't be nearer the real one than the gap without.", "Its values with spin–orbit coupling are our DFT code's without it, plus the changes that VASP finds in r²SCAN, since our DFT code can't add it with our PAW files that hold 4f electrons in the core."], "values": {"formation_energy_eV_per_atom": -1.648, "energy_above_hull_meV_per_atom": 2, "band_gap_eV": 1.55, "gap_is_direct": false, "least_direct_gap_eV": 2.18, "density_g_per_cm3": 5.39, "volume_Å3_per_atom": 34.98, "magnetic_order_without_4f_moments": "none", "formation_energy_with_spin_orbit_eV_per_atom": -1.633, "band_gap_with_spin_orbit_eV": 1.25, "least_direct_gap_with_spin_orbit_eV": 2.05, "dimensions_of_bonding": 3, "is_polar": false, "nearest_neighbours_Å": {"Er–Te": 3.07, "Pm–Te": 3.15, "K–Te": 3.44}, "neighbours": {"K1": "6 Te (2 at 3.44 and 4 at 3.50 Å) [KTe₆ octahedron, angles 79 to 101°]", "K2": "6 Te (2 at 3.45, 2 at 3.48 and 2 at 3.50 Å) [KTe₆ octahedron, angles 79 to 102°]", "Pm": "6 Te at 3.15 Å [PmTe₆ octahedron, angles 87 to 93°]", "Er": "6 Te at 3.07 Å [ErTe₆ octahedron]", "Te1": "2 Er at 3.07 Å, 1 Pm at 3.15 Å and 3 K (1 at 3.44 and 2 at 3.48 Å)", "Te2": "2 Er at 3.07 Å, 1 Pm at 3.15 Å and 3 K (1 at 3.45 and 2 at 3.50 Å)"}, "lowest_mixture_of_other_formulas": [{"formula": "KErTe2", "space_group": "R-3m", "share_of_atoms": 0.667, "formation_energy_eV_per_atom": -1.638, "structure_is_from": "the Materials Project"}, {"formula": "KPmTe2", "space_group": "R-3m", "share_of_atoms": 0.333, "formation_energy_eV_per_atom": -1.674, "structure_is_by_analogy": true}], "energy_above_that_mixture_meV_per_atom": 2}, "structure": {"cell": {"a": 7.735, "b": 13.398, "c": 8.502, "beta": 107.67}, "sites": [["K", "2a", 0, 0, 0], ["K", "4g", 0, 0.3361, 0], ["Pm", "2d", 0, 0.5, 0.5], ["Er", "4h", 0, 0.1671, 0.5], ["Te", "4i", 0.2288, 0, 0.7112], ["Te", "8j", 0.2416, 0.3293, 0.7123]], "relaxed_in": "r²SCAN+rVV10", "before_relaxation": {"source": "a calculated one from the Alexandria database", "space_group": "C2/m", "cell": {"a": 7.809, "b": 13.527, "c": 8.647, "beta": 107.54}, "sites": [["K", "2a", 0, 0, 0], ["K", "4g", 0, 0.3353, 0], ["Pm", "2d", 0, 0.5, 0.5], ["Er", "4h", 0, 0.1669, 0.5], ["Te", "4i", 0.2285, 0, 0.7086], ["Te", "8j", 0.2403, 0.3295, 0.7091]]}}, "notes_on_the_results": {"notes": ["Through its 6 Te, Pm shares edges with 6 Er. Through its 6 Te, Er shares edges with 3 Pm and 3 Er. That count leaves out K.", "No moments survive from a start with parallel spins.", "The band gap is indirect, from Γ to the zone-boundary point k = (0, 1, 0). The least direct gap lies at a point near k = (0, 0.84, 0). Here k is in the reciprocal axes of the conventional cell.", "In VASP's r²SCAN, the gap with spin–orbit coupling is 1.28 eV, against 1.58 eV without it. Its band edges weren't searched for again with spin–orbit coupling, so its gap with that may be too wide."], "on_the_method": {"known_error": "On compounds with a large volume per atom in our tests, it missed measured formation enthalpies by 0.06 eV per atom and volumes by 1.7% on average. Its competing phases and elements may have used any of our builds. Put on one zero, their energies agreed within 0.13 meV per atom in nine of ten, but about one magnetic run in fifty ended in another state."}}, "run_times": {"relaxation_and_ground_state": ["The learned potential PET-OMat, first guess at the structure, which DFT may not use (12 atoms): 10 s on 4 vCPUs (Intel Xeon).", "Our DFT code, r²SCAN+rVV10 single point (12 atoms, 3×3×3 k-mesh, spin-polarised): 16 s on 4 vCPUs (Intel Xeon).", "Our DFT code, r²SCAN+rVV10 single point (12 atoms, 100 k-points): 6 s on 16 vCPUs (AMD EPYC).", "Our DFT code, r²SCAN+rVV10 relaxation (12 atoms, 3×3×3 k-mesh, 6 steps): 17 s on 16 vCPUs (Intel Xeon).", "Our DFT code, r²SCAN+rVV10 single point with band energies, 3 runs (12 atoms, 3×3×3 k-mesh): from 5 s (bands at 52 k-points) to 28 s (bands at 81 k-points) on 16 vCPUs, summing to 42 s."]}}